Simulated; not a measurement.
{"formula": "In2Nb3Se4S2", "space_group": "P-6m2", "property": "orbital make-up of the electronic states", "method": {"name": "r²SCAN+rVV10, with Löwdin's projections of the states", "program": "our DFT code", "known_error": "In our tests on 61 crystals, our DFT code and VASP agreed within 0.05 eV on a centre and 1 point on a share nine times in ten, but another choice of orbitals often changes a share by 10 to 60% of itself, and typically moves a centre by 0.1 eV, or by 0.3 for an early metal's d and 0.7 for a metal's p."}, "notes": ["Our DFT code projects the states on free atoms' orbitals, made orthogonal by Löwdin's method, and our own script averages over energy, so counts and shares are approximate.", "A shell's centre is the mean energy of the middle 80% of its filled states, over all its element's atoms, and its marks are the means around their 10% and 90% points. Its count includes its share of the bonds, so a formally empty shell has one too.", "Energies are from the Fermi level, and states are counted down to −17 eV. A shell may have gaps between its marks, so its centre is a mean and needn't be a level. Weight in a distant band can pull a mark far out, and the centre too.", "Densities of states are of both spins, and are converged to about 5%, except beside narrow peaks and in dips. Those at the Fermi level are averaged over about 0.1 eV, so beside a steep edge they take in its tail.", "The rest of the states lies in shells that aren't named, such as most elements' outer s, or in no orbital, as between the atoms. Most metals' empty p shells aren't projected on, so their neighbours' counts and shares take in part of that weight.", "These states are calculated without spin–orbit coupling, which would split In 5p and Se 4p."], "caution": "The crystal's structure or ground state is in some doubt; see the notes after the results.", "values": {"filled_shells": {"In 5s": {"electrons_per_atom": 1.6, "centre_eV": -3.98, "lower_mark_eV": -7.3, "upper_mark_eV": -1.4}, "In 5p": {"electrons_per_atom": 1.3, "centre_eV": null, "lower_mark_eV": null, "upper_mark_eV": -1.0}, "Nb 4d": {"electrons_per_atom": 4.2, "centre_eV": -2.68, "lower_mark_eV": null, "upper_mark_eV": -0.3}, "Se 4p": {"electrons_per_atom": 4.3, "centre_eV": -3.12, "lower_mark_eV": -5.3, "upper_mark_eV": -1.4}, "S 3p": {"electrons_per_atom": 4.5, "centre_eV": -4.04, "lower_mark_eV": -6.1, "upper_mark_eV": -1.8}}, "states_at_the_fermi_level_per_eV_per_atom": 0.31, "mean_states_per_eV_per_atom_in_ranges_from_the_fermi_level": {"−1.5 to 0 eV": 0.43, "−0.3 to 0 eV": 0.55, "0 to 0.3 eV": 0.19, "0 to 1.5 eV": 0.18}, "shares_at_the_fermi_level_percent": {"Nb 4d": 71, "Se 4p": 13, "In 5p": 7, "S 3p": 3, "In 5s": 2, "the rest": 4}, "states_at_the_fermi_level_per_eV_per_atom_of_its_element": {"In 5s": 0.039, "In 5p": 0.11, "Nb 4d": 0.81, "Se 4p": 0.11, "S 3p": 0.059}}, "structure": {"cell": {"a": 3.437, "c": 23.38}, "sites": [["In", "2g", 0, 0, 0.1849], ["Nb", "1a", 0, 0, 0], ["Nb", "2g", 0, 0, 0.3506], ["Se", "2h", "1/3", "2/3", 0.0716], ["Se", "2h", "1/3", "2/3", 0.4221], ["S", "2h", "1/3", "2/3", 0.2852]], "relaxed_in": "r²SCAN+rVV10", "starting_structure": "a calculated one, made by putting other elements into a structure from the Materials Project or the Crystallography Open Database and relaxing it with the learned potential PET-OMat"}, "ground_state": {"method": "r²SCAN+rVV10", "program": "our DFT code", "energy_above_hull_meV_per_atom": 55, "magnetic_order": "none"}, "notes_on_the_results": {"notes": ["Part of In 5p lies far down, among the s bands, which pull its lower mark down to −13.0 eV, and can pull its centre too, which comes out at −5.09 eV, so neither is given as a value.", "Part of Nb 4d lies far down, among the s bands, which pull its lower mark down to −8.3 eV, so that isn't given as a value.", "Within 1.5 eV of the Fermi level the density of states, per eV and atom and averaged over about 0.1 eV, is highest (0.94) at the lower end of that range. Within 1.5 eV of the Fermi level it is lowest (0.084) at +1.25 eV.", "The remaining notes are on the crystal's structure and ground state.", "The crystal's relaxation moved far from the starting structure."]}, "run_times": {"this_property": ["Our DFT code, r²SCAN+rVV10 single point with density of states (11 atoms, 432 k-points, 1,452-point k-mesh for the density of states): 37 s on 16 vCPUs (AMD EPYC)."]}}